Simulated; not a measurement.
{"material": "amorphous Si₄O₅N₂", "defect": "Cu in place of Si", "method": "These results are calculated by density functional theory, in the hybrid HSE06 unless a key names another functional. The film is modelled by 6 periodic cells, with no surface, which were chosen from 32 for a low energy, a wide gap and few dangling bonds. First learned NEP potentials quenched them from the melt at about 4 K/ps and a chosen density, with springs against gas molecules, and the learned PET-MAD-S 1.6 annealed those. r²SCAN then aged each by keeping whichever of over 100 local disturbances lowered it, and r²SCAN+rVV10 relaxed it to zero stress. Plain r²SCAN then relaxed its atoms once more. Each site is a random Si atom of a cell. The film only relaxes about the defect, and isn't melted or annealed with it, so an impurity that was there during growth may be bonded otherwise. Our plane-wave PAW DFT code relaxed each charge at fixed volume and spin, first in r²SCAN (500 eV) from distorted starts and from the neighbouring charges' structures, and then in HSE06 (450 eV) from the best of those, at the k-point (¼, ¼, ¼), with Γ too for the band edges. Spin–orbit coupling and zero-point motion are left out. Charged cells have Kumagai and Oba's correction, and vertical levels that of Gake et al., both in our own code, with the film's dielectric constants from perturbation theory in r²SCAN, at Γ in one to three of its cells.", "known_error": "In our tests, mostly on vacancies, H and main-group guests in oxides and nitrides, a site's thermodynamic level in HSE06 moved by 0.05 eV in VASP at the same structures (root mean square), by 0.2 in a cell four times as large, and by 0.2 with 60% more starts, which moved a mean of six sites by 0.1. Most hardly moved, and a few by 1 eV or more. Those starts moved HSE06's vertical levels by 0.4 eV, and formation energies in both HSE06 and r²SCAN by 0.2, apart from two sites in Si₃N₄. Where we compared them, HSE06's gaps of such cells lay from about 1.5 eV under measured ones (SiO₂ and AlN) to about 1 over (Nb₂O₅), so whether a level near an edge is in a real film's gap isn't settled.", "check_against_measurements": "We found no measured level of an identified defect in an amorphous nitride. In HSE06, eleven vertical levels in amorphous oxides were 0.9 eV from measured absorption, photoemission and detrapping energies (root mean square), which misses our bar of 0.6, though an absorption also has the attraction that these leave out. The error in a change was 1.2 eV, against 2.1 for predicting none. HSE06's thermodynamic levels in two silicate glasses failed against redox potentials in melts: under 80% of pairs were in order, and changes were worse than predicting none. A melt compensates each charge and these cells don't, and the errors follow the defect's charge, by about 1 eV for each unit.", "warnings": ["Some of these results are doubtful; see the notes after them."], "definitions": "A level is the Fermi level at which two relaxed charges are equal in energy, whatever barrier lies between them. A vertical level keeps the atoms of its first charge, and has no attraction between electron and hole. Each method's edges are its own highest filled and lowest empty levels of the same cell with nothing added. They can be tail states, and they and the film's own traps can lie on the miscoordinated atoms that a fast quench leaves. U is the level at which a charge gains an electron less that at which it loses one. It is given only at sites where every carrier is on or beside the defect, and the spin on the Cu changes in both steps with no bond between anions made or broken, so its mean needn't be the difference of the mean levels. A carrier counts as spread if under about half of it lies in a sphere of 15 atoms' volume. So small a cell can't hold a shallow, hydrogen-like state. A state with no unpaired electron is spin-restricted. Each method has its own state of each charge, which is the lowest that it found, except that one with a spread carrier has to be 0.7 eV lower to count, and one with a carrier trapped elsewhere 0.5 eV. Charges that weren't tried can be lower, as the film itself can trap further carriers. A bond is any contact within 0.45 Å of the covalent radii's sum that no third atom bridges at over 80°. Formation energies have the Fermi level at the method's own valence edge, and exchange atoms with fcc Cu and Si. They leave out what the glass itself gained, where undoing the defect shows a gain. If the Cu held all the change, its formal valence would be the charge plus 4. An atom's spin or share is that in its Voronoi cell.", "charges_tried": ["0", "−1", "−2"], "charges_left_out_as_too_large_for_the_cell": ["−3"], "site": "5 of 6", "place_angstrom": [3.35, 5.38, 11.11], "bonds_of_the_Si_that_was_there_in_r2scan": "O at 1.66, N at 1.72, N at 1.73, N at 1.75 Å", "the_host_cells_atoms_by_number_of_bonds_in_r2scan": {"N": {"2": 1, "3": 19}, "O": {"2": 49, "3": 1}, "Si": {"4": 40}}, "structure_before_relaxing_made_from_the_r2scan_host": {"lattice_angstrom": [[11.436, -0.091, 0.064], [-0.092, 11.406, 0.148], [0.065, 0.148, 11.152]], "positions_angstrom": {"N1": [10.45, 8.49, 7.92], "N2": [9.74, 11.21, 1.17], "N3": [2.96, 6.52, 1.05], "N4": [5.6, 7.33, 1.32], "N5": [2.16, 5.39, 9.82], "N6": [3.51, 3.82, 0.92], "N7": [4.33, 5.38, 3.16], "N8": [11.22, 1.05, 9.98], "N9": [2.45, 9.31, 1.1], "N10": [0.33, 5.61, 5.06], "N11": [7.03, 7.51, 9.93], "N12": [4.31, 1.19, 1.29], "N13": [8.2, 6.93, 7.5], "N14": [7.2, 0.73, 1.1], "N15": [5.28, 9.98, 1.99], "N16": [6.26, 11.31, 6.02], "N17": [2.19, 2.65, 9.19], "N18": [9.1, 6.66, 4.91], "N19": [1.09, 6.95, 7.54], "N20": [9.8, 6.37, 9.81], "O21": [4.19, 5.6, 5.84], "O22": [6.23, 3.07, 0.58], "O23": [2.22, 8.06, 9.94], "O24": [4.86, 5.73, 10.52], "O25": [0.94, 4.33, 7.57], "O26": [7.29, 8.11, 3.23], "O27": [6.69, 2.39, 7.07], "O28": [11.41, 8.08, 5.4], "O29": [8.11, 5.45, 2.86], "O30": [5.93, 6.0, 7.82], "O31": [3.61, 6.83, 8.09], "O32": [10.62, 11.05, 7.28], "O33": [7.74, 1.95, 4.75], "O34": [1.38, 9.65, 6.94], "O35": [5.77, 0.77, 3.4], "O36": [5.89, 3.79, 4.95], "O37": [8.21, 4.31, 6.11], "O38": [3.22, 10.98, 3.24], "O39": [0.96, 0.05, 1.4], "O40": [11.27, 3.72, 9.96], "O41": [10.38, 4.05, 3.48], "O42": [2.35, 0.18, 10.29], "O43": [8.47, 3.08, 1.95], "O44": [10.83, 7.11, 2.96], "O45": [11.01, 2.24, 1.1], "O46": [3.73, 8.16, 3.11], "O47": [1.71, 4.38, 3.02], "O48": [0.44, 7.33, 0.61], "O49": [10.23, 5.76, 7.17], "O50": [0.22, 10.03, 10.8], "O51": [4.71, 2.51, 9.94], "O52": [1.6, 0.58, 7.84], "O53": [6.08, 8.7, 7.55], "O54": [3.87, 2.71, 3.37], "O55": [4.31, 1.54, 7.54], "O56": [10.2, 5.16, 1.26], "O57": [7.99, 11.05, 3.52], "O58": [0.58, 2.87, 4.9], "O59": [8.27, 10.01, 7.29], "O60": [7.67, 9.54, 1.24], "O61": [1.11, 0.33, 5.26], "O62": [4.05, 4.14, 7.96], "O63": [9.16, 7.47, 0.86], "O64": [9.38, 10.39, 9.61], "O65": [6.46, 6.28, 4.73], "O66": [7.49, 5.68, 11.44], "O67": [6.15, 11.28, 8.44], "O68": [10.83, 0.9, 3.4], "O69": [8.9, 2.52, 10.7], "O70": [1.83, 1.58, 3.05], "Si71": [0.71, 1.43, 4.19], "Si72": [5.82, 1.01, 7.18], "Si73": [3.29, 4.06, 2.65], "Si74": [7.16, 3.13, 5.7], "Si75": [1.98, 7.77, 0.42], "Si76": [6.14, 6.56, 11.08], "Si77": [6.46, 8.71, 1.93], "Si78": [10.53, 6.76, 1.38], "Si79": [0.43, 4.24, 4.03], "Si80": [8.2, 10.95, 1.85], "Si81": [5.21, 5.24, 4.64], "Si82": [10.77, 6.86, 4.54], "Si83": [9.67, 10.0, 8.05], "Si84": [0.43, 5.59, 6.76], "Si85": [7.76, 6.69, 3.84], "Si86": [3.83, 2.69, 8.61], "Si87": [10.4, 10.98, 10.72], "Si88": [9.7, 7.01, 8.34], "Si89": [2.21, 6.85, 8.86], "Si90": [10.54, 2.49, 10.7], "Si91": [0.77, 11.15, 6.87], "Si92": [4.67, 2.62, 0.38], "Si93": [5.69, 0.29, 1.81], "Si94": [3.62, 9.64, 2.38], "Si95": [8.71, 5.83, 6.33], "Si96": [0.4, 8.38, 6.9], "Si97": [3.38, 1.22, 2.77], "Si98": [1.27, 4.06, 9.17], "Si99": [7.68, 2.35, 0.74], "Si100": [6.68, 10.19, 7.3], "Si101": [4.44, 5.62, 7.44], "Si102": [7.05, 0.5, 4.37], "Si103": [8.53, 6.79, 10.74], "Si104": [6.75, 7.35, 8.24], "Si105": [4.18, 6.84, 2.22], "Si106": [1.48, 10.52, 0.4], "Si107": [1.43, 1.13, 9.33], "Si108": [9.27, 4.42, 2.36], "Si109": [11.04, 0.76, 1.8], "Cu110": [3.35, 5.38, 11.11]}}, "gap_in_hse06_ev": 5.08, "gap_in_r2scan_ev": 4.14, "levels": [{"charges": "0/−1", "above_valence_edge_in_hse06_ev": 0.78, "below_conduction_edge_in_hse06_ev": 4.3, "above_valence_edge_in_r2scan_ev": 0.19, "notes_on_hse06": ["Here a carrier lies mainly on the film's atoms beyond the defect's first neighbours at charge 0, in a trap that the film has anyway or that the defect made."]}, {"charges": "−1/−2", "above_valence_edge_in_hse06_ev": 1.97, "below_conduction_edge_in_hse06_ev": 3.12, "above_valence_edge_in_r2scan_ev": 1.77}], "vertical_levels": [{"from_charge": "−1", "to_charge": "−2", "above_valence_edge_in_hse06_ev": 2.87, "below_conduction_edge_in_hse06_ev": 2.22}, {"from_charge": "−2", "to_charge": "−1", "above_valence_edge_in_hse06_ev": 1.13, "below_conduction_edge_in_hse06_ev": 3.96}], "states_in_hse06": [{"charge": "0", "unpaired_electrons": 1, "carriers": "some trapped elsewhere in the film", "lowest_of_the_charges_tried_at_fermi_levels": "below 0.78 eV", "formation_energy_in_r2scan_ev": 7.81, "bonds_of_the_added_Cu": "O at 1.86, N at 1.87, N at 1.91, N at 1.93 Å", "atoms_with_most_spin": [{"atom": "Cu110", "spin": 0.95}, {"atom": "N20", "spin": -0.81, "from_the_added_atom_angstrom": 5.3, "bonds": "Si at 1.67, Si at 1.70 Å"}, {"atom": "N6", "spin": 0.32, "from_the_added_atom_angstrom": 1.9, "bonds": "Si at 1.70, Si at 1.71, Cu at 1.87 Å"}, {"atom": "N3", "spin": 0.3, "from_the_added_atom_angstrom": 1.9, "bonds": "Si at 1.68, Si at 1.69, Cu at 1.91 Å"}], "other_minima": [{"uncorrected_energy_over_this_in_hse06_ev": 0.0, "unpaired_electrons": 3}, {"uncorrected_energy_over_this_in_hse06_ev": 0.8, "unpaired_electrons": 1, "carriers": "on or beside the defect"}, {"uncorrected_energy_over_this_in_hse06_ev": 0.81, "unpaired_electrons": 3, "carriers": "on or beside the defect"}], "unpaired_electrons_tried_in_either_method": [1, 3], "starts": {"HSE06": 6, "r²SCAN": 19}, "largest_force_ev_per_angstrom": 0.015, "relaxed_positions_of_atoms_that_moved_over_0.15_angstrom": {"N5": [1.85, 5.43, 9.67], "N6": [3.58, 3.73, 1.06], "O25": [0.87, 4.29, 7.41], "O40": [11.13, 3.64, 9.77], "O63": [9.29, 7.58, 0.64], "Si88": [9.72, 7.07, 8.2], "Si98": [1.15, 4.06, 9.03], "Cu110": [3.2, 5.26, 11.04]}}, {"charge": "−1", "unpaired_electrons": 2, "carriers": "on or beside the defect", "lowest_of_the_charges_tried_at_fermi_levels": "above 0.78 eV and below 1.97 eV", "formation_energy_in_r2scan_ev": 8.0, "correction_included_in_hse06_ev": 0.3, "bonds_of_the_added_Cu": "O at 1.86, N at 1.88, N at 1.91, N at 1.93 Å", "atoms_with_most_spin": [{"atom": "Cu110", "spin": 0.95}, {"atom": "N6", "spin": 0.3, "from_the_added_atom_angstrom": 1.9, "bonds": "Si at 1.70, Si at 1.71, Cu at 1.88 Å"}, {"atom": "N3", "spin": 0.29, "from_the_added_atom_angstrom": 1.9, "bonds": "Si at 1.69, Si at 1.69, Cu at 1.91 Å"}, {"atom": "O24", "spin": 0.22, "from_the_added_atom_angstrom": 1.9, "bonds": "Si at 1.59, Cu at 1.86 Å"}], "unpaired_electrons_tried_in_either_method": [0, 2], "starts": {"HSE06": 1, "r²SCAN": 15}, "largest_force_ev_per_angstrom": 0.019, "relaxed_positions_of_atoms_that_moved_over_0.15_angstrom": {"N5": [1.87, 5.42, 9.67], "N6": [3.57, 3.72, 1.07], "O25": [0.85, 4.27, 7.43], "O40": [11.14, 3.64, 9.8], "Si98": [1.14, 4.06, 9.05], "Cu110": [3.22, 5.26, 11.03]}}, {"charge": "−2", "unpaired_electrons": 1, "carriers": "on or beside the defect", "lowest_of_the_charges_tried_at_fermi_levels": "above 1.97 eV", "formation_energy_in_r2scan_ev": 9.77, "correction_included_in_hse06_ev": 1.28, "bonds_of_the_added_Cu": "N at 1.87, N at 1.93, N at 1.97, O at 2.10 Å", "atoms_with_most_spin": [{"atom": "Cu110", "spin": 0.73}], "unpaired_electrons_tried_in_either_method": [1], "starts": {"HSE06": 1, "r²SCAN": 12}, "largest_force_ev_per_angstrom": 0.011, "relaxed_positions_of_atoms_that_moved_over_0.15_angstrom": {"N3": [2.88, 6.53, 1.18], "N5": [1.82, 5.43, 9.64], "N6": [3.56, 3.67, 1.12], "O24": [4.97, 5.65, 10.45], "O25": [0.82, 4.26, 7.4], "O40": [11.12, 3.62, 9.77], "O54": [3.85, 2.63, 3.56], "Si98": [1.12, 4.07, 9.03], "Cu110": [3.04, 5.15, 11.11]}}], "notes_on_the_results": {"warnings": ["HSE06 often shares a hole between two O in silica, as at five of our six sites of Al there, where spin resonance finds it on one."]}}